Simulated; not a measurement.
{"formula": "CoIr2Te6", "space_group": "C2/m", "property": "Bader charges", "method": {"name": "r²SCAN, with Bader's analysis of the density", "program": "our DFT code", "known_error": "In our tests on over 100 crystals, our DFT code's and VASP's mean charges of an element differed by 0.01 e in the median, and by about 0.3 e at most, in perchlorates, where our DFT code's match a calculation with all the electrons."}, "notes": ["Sites are numbered by element in the order of the structure's list, and are given only where an element's atoms differ by 0.05 e or more.", "A Bader charge is not an oxidation state: in a salt it's usually smaller, and in an alloy it also counts how the atoms share the space.", "Our own script averages the atoms' charges, and gives any maximum of the density on a bond between two like atoms of a non-metal or metalloid to those atoms.", "Electrons between the atoms, as in an electride, count as an atom's unless the density has a maximum there.", "The values leave out spin–orbit coupling.", "The remaining notes are on the crystal's structure and ground state.", "r²SCAN can give a metal moments that are too large, or that the real one lacks, and can choose the wrong order."], "caution": "The crystal's structure or ground state is in some doubt; see the notes after the results.", "values": {"mean_charges_e": {"Co": 0.21, "Ir": -0.39, "Te": 0.1}, "charges_of_unlike_sites_e": {"Te1": 0.06, "Te2": 0.19, "Te3": 0.04}, "mean_basin_volumes_Å3": {"Co": 12.8, "Ir": 20.4, "Te": 26.5}}, "structure": {"cell": {"a": 19.839, "b": 3.99, "c": 5.371, "beta": 90.3}, "sites": [["Co", "2a", 0, 0, 0], ["Ir", "4i", 0.3416, 0, 0.5115], ["Te", "4i", 0.1173, 0, 0.2055], ["Te", "4i", 0.2177, 0, 0.738], ["Te", "4i", 0.4574, 0, 0.2779]], "relaxed_in": "r²SCAN", "starting_structure": "a calculated one, made by putting other elements into a structure from the Materials Project or the Crystallography Open Database and relaxing it with the learned potential PET-OMat"}, "ground_state": {"method": "r²SCAN", "program": "our DFT code", "energy_above_hull_meV_per_atom": 12, "magnetic_order": "ferromagnetic", "kind_of_order_is_decided_in_this_method": false}, "notes_on_the_results": {"notes": ["The remaining notes are on the crystal's structure and ground state.", "The magnetic order is undecided, since the lowest states are too close to rank with confidence."]}, "run_times": {"this_property": ["Our DFT code, r²SCAN single point with Bader charges (9 atoms, 480 k-points, spin-polarised): 89 s on 16 vCPUs (AMD EPYC)."]}}